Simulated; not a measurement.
{"material": "amorphous In₇₃Hf₂₇ oxide", "family": "amorphous oxide semiconductors", "design": {"base": "In", "second": "Hf", "second_percent": 27, "third": null, "third_percent": 0, "fourth": null, "fourth_percent": 0}, "nominal_atomic_percent": {"Hf": 10.25, "In": 27.7, "O": 62.05}, "method": "The learned potential PET-MAD-S 1.6 cooled 6 melts of about 101 atoms (starting temperature 3900 to 4500 K) at 85 to 300 K/ps, with its pressure corrected to DFT's, to 45% of their starting temperature, and then to 300 K in a few ps. r²SCAN+rVV10 then relaxed each glass's atoms and volume at 0 K. Springs kept the hot anions from pairing. So fast a quench leaves more disorder than a real glass has, and the composition may really crystallise or unmix. VASP then calculated the cells in r²SCAN+rVV10 at one k-point, without spin. A cell counts as relaxed if no force is over 0.15 eV/Å. A learned potential proposes how the ions follow a strain or a field, and directions in which it slides are pinned. That can leave one cell's modulus a fifth too high. The moduli are Voigt's averages, an upper bound. Neighbours are counted within 1.32 times the cation's usual distance to its three nearest anions, and their means are over the cations. The mean bond length averages each kind of bond's median. The formation energy is from the elements' crystals and molecules, whose runs had their own cutoff and k-meshes, with no correction. The electrons' responses are plain r²SCAN's. ε∞ is from our DFT code, by perturbation theory on a 3×3×3 mesh, with the cells as VASP had relaxed them. The ions' part of κ is VASP's, with Born charges from a finite field at one k-point. The spectrum is VASP's, of independent electrons on a 3×3×3 mesh, with the empty bands raised by HSE06's shift. Tauc's line is fitted where α is 30,000 to 200,000 per cm, and no gap is given where it ends well below the cells' lowest transitions. The index is at 633 nm, from our DFT code's ε∞, with that spectrum's dispersion.", "check_against_measurements": {"summary": "Against measurements on dense films and bulk glasses of oxides and oxynitrides, this method's mean error, and its root-mean-square error in a change, were: density 1% low and 5% (45 cases); Young's modulus 18% low and 21% (29 cases); index 1% high and 3% (34 cases); dielectric constant κ 3% low and 37% (76 cases); Tauc gap 13% low and 23% (31 cases, and 1 with no value). Over amorphous materials of all sorts, they were 1% high and 2% for 50 bond lengths, and 1% high and 13% for 53 coordination numbers. No formation energy or thermal conductivity was compared. Those cases had ε∞ from VASP's finite field at one k-point, so the index and κ with our DFT code's ε∞ haven't been compared with measurements.", "properties": {"density": {"bar": "met", "least_change_taken_as_resolved": "12%"}, "Young's modulus": {"bar": "missed, with an error in a change of 21% (23% among films), against a bar of 11% and 64% for predicting no change", "least_change_taken_as_resolved": "26%"}, "refractive index": {"bar": "missed, with an error in a change of 4.1% among films, against a bar of 3.5% and 19% for predicting no change", "least_change_taken_as_resolved": "7%"}, "dielectric constant κ": {"bar": "missed, with an error in a change of 37% (45% among films), against a bar of 15% and 90% for predicting no change", "least_change_taken_as_resolved": "57%"}, "mean bond length": {"bar": "missed, with an error in a change of 2.7% among films, against a bar of 2% and 22% for predicting no change", "least_change_taken_as_resolved": "4%"}, "mean coordination number": {"bar": "missed, with an error in a change of 13% (15% among films), against a bar of 10% and 69% for predicting no change", "least_change_taken_as_resolved": "17%"}}}, "density_g_per_cm3": {"mean": 7.637, "standard_error": 0.051, "cells": 6}, "youngs_modulus_gpa": {"mean": 112.839, "standard_error": 3.968, "cells": 6}, "refractive_index": {"mean": 2.149, "standard_error": 0.007, "cells": 4}, "static_dielectric_constant": {"mean": 18.63, "standard_error": 0.264, "cells": 4}, "mean_coordination": {"mean": 5.804, "standard_error": 0.075, "cells": 6}, "mean_bond_length_angstrom": {"mean": 2.143, "standard_error": 0.005, "cells": 6}, "formation_energy_ev_per_atom": {"mean": -2.354, "standard_error": 0.009, "cells": 6}, "reuss_lower_bound_on_youngs_modulus_gpa": 99.097, "neighbours": {"Hf": {"O": {"number": 6.387, "median_distance_angstrom": 2.108}}, "In": {"O": {"number": 5.589, "median_distance_angstrom": 2.157}}, "O": {"Hf": {"number": 1.053, "median_distance_angstrom": 2.108}, "In": {"number": 2.497, "median_distance_angstrom": 2.157}}}, "notes_on_the_results": {"remarks": ["1 of the 6 melts showed Bragg peaks at first, and ended amorphous only when cooled again, faster.", "HSE06's highest filled and lowest empty levels at Γ, which may be a defect's, lie 2.85, 2.86, 2.74, 2.87 eV apart in the cells. It puts the six levels on each side of the gap 1.07 eV further apart, on average, than r²SCAN does.", "No Tauc gap is given, since the fitted line ends below the cells' lowest transitions.", "The cells' own indices are 2.141, 2.164, 2.158, 2.132, and those cells' mean density is 7.648 g/cm³."]}, "run_times": ["r²SCAN response to a field in our DFT code, 4 runs (100 to 103 atoms): 33 to 38 s each on one H100."]}